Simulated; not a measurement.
{"formula": "PtSi", "space_group": "R-3m", "property": "plasma frequency and Fermi velocity", "method": {"name": "r²SCAN", "program": "The DFT code and BoltzTraP2 26.3.1", "known_error": "In our tests on 28 metals, its plasma frequencies missed the measured ones by 13% in the median and were mostly too high, most of all in the magnets Fe and FeSn, at 1.7 and 2.6 times the measured."}, "notes": ["BoltzTraP2 interpolated the bands from 846 irreducible k-points. The sums over the Fermi surface are at 300 K, without spin–orbit coupling. The plasma frequency is Drude's, unscreened. All electrons are taken to have one mean free path λ, which isn't calculated. Correlations that make electrons heavier are left out."], "values": {"plasma_frequency_eV": 7.73, "rms_fermi_velocity_1e5_m_per_s": 11.4, "resistivity_times_mean_free_path_1e-16_ohm_m2": 9.69, "lowest_plasma_frequency_eV": 7.09, "highest_plasma_frequency_eV": 8.03, "resistivity_times_mean_free_path_along_best_axis_1e-16_ohm_m2": 9.2, "resistivity_times_mean_free_path_along_worst_axis_1e-16_ohm_m2": 10.9}, "measured": ["Measured on PtSi (Pnma): plasma energy 3.69 eV (film, IR ellipsometry)."], "structure": {"cell": {"a": 3.879, "c": 14.887}, "sites": [["Pt", "6c", 0, 0, 0.2255], ["Si", "6c", 0, 0, 0.3875]], "relaxed_in": "r²SCAN", "starting_structure": "a calculated one from the Alexandria database"}, "ground_state": {"method": "r²SCAN", "program": "dft", "energy_above_hull_meV_per_atom": 61, "magnetic_order": "none"}, "notes_on_the_results": {"notes": ["The plasma frequency is 8.03 eV in the ab plane and 7.09 along c, with a root mean square of 7.73.", "The resistivity times λ is 9.20 × 10⁻¹⁶ Ω m² in the ab plane and 10.9 along c, with a harmonic mean of 9.69.", "The remaining notes are on the crystal's structure and ground state.", "The crystal's relaxation began in space group C2/m with 4 atoms in the primitive cell, and ended within 0.03 Å of the higher symmetry of space group R-3m.", "The crystal lies 61 meV per atom above another structure of this formula, a measured one (COD 2106969) in space group Pnma."]}, "run_times": {"this_property": ["r²SCAN single point with band energies, 2 runs (4 atoms, 700 k-points, bands at 320 k-points): 12 s each on 4 vCPUs.", "r²SCAN single point with band energies (4 atoms, 700 k-points, bands at 846 k-points): 6 s on 16 vCPUs (AMD EPYC).", "BoltzTraP2, band interpolation and Boltzmann transport, 2 runs (4 atoms, 3 bands): 8 s (320 irreducible k-points) and 9 s (846 irreducible k-points) on 4 vCPUs (AMD EPYC).", "Together these used 4.3 vCPU-minutes."]}}